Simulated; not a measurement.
{"formula": "CaV2Al4", "space_group": "I4/mmm", "property": "magnetic moments under pressure", "method": {"name": "r²SCAN, from cells of slightly less and more volume with the shape and atoms relaxed, at 0 K", "program": "dft", "known_error": "In our tests of r²SCAN on three strongly magnetic metals, the net moment's fall with pressure was within 12% of the measured one in two of them, but three times too small in YFe₂, and in 29 crystals whose d ln m/d ln V was 1 or more, another meta-GGA found no magnetic order in half, and typically differed by a factor of two in the rest."}, "notes": ["The remaining notes are on the crystal's structure and ground state.", "r²SCAN can give a metal moments that are too large, or that the real one lacks, and can choose the wrong order."], "values": {"log_moment_slope_with_log_volume": 1.12, "hydrostatic_bulk_modulus_GPa": 88.5}, "structure": {"cell": {"a": 6.802, "c": 5.308}, "sites": [["Ca", "2a", 0, 0, 0], ["V", "4d", 0, 0.5, 0.25], ["Al", "8h", 0.3018, 0.3018, 0]], "relaxed_in": "r²SCAN", "starting_structure": "a calculated one from the Alexandria database"}, "ground_state": {"method": "r²SCAN", "program": "dft", "energy_above_hull_meV_per_atom": 26, "magnetic_order": "antiferromagnetic"}, "notes_on_the_results": {"notes": ["With 2% less and more volume (steps of 0.02 in ln V), and the shape and atoms relaxed, in the same magnetic order, the pressure changes by +1.84 and −1.69 GPa, which is a bulk modulus of 88.5 GPa. Each 1% of volume changes a by 0.32% and c by 0.36%.", "The integral of the spin density's size, which is 0.81 μB per atom, changes by −2.28% when squeezed and by +2.21% when stretched, so d ln m/d ln V is 1.12."]}, "run_times": {"this_property": ["r²SCAN relaxation in a fixed cell, 5 runs (14 atoms, 350 k-points, spin-polarised): from 17 s (1 step) to 30 s (2 steps) on 16 vCPUs (Intel Xeon), summing to 1.8 min."]}}